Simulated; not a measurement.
{"formula": "YInSe3", "space_group": "R3m", "property": "one free layer's structure and bands, and the energy to peel it off the crystal", "method": {"name": "r²SCAN+rVV10", "program": "dft", "known_error": "In our tests its exfoliation energies lay within the wide scatter of measurements for three crystals and 35% under the one measurement for a fourth, the gaps of 11 monolayers were on average a fifth narrower than tunnelling spectra give on a substrate (which itself narrows them), and the ionisation energies of three dichalcogenides were within 0.15 eV of the usual values on a substrate, so that with the narrow gaps their affinities came out 0.4 to 0.6 eV too large, while wide-gap BN's ionisation energy was 1.5 eV too small."}, "notes": ["A layer's two faces differ, and the crystal's layers all point one way, so the free layer's energy includes that of the field across it, which the crystal lacks.", "The layer is polar, so its ionisation energies and affinities are for its lower face and then its upper one, by the heights in its structure.", "The layer's values leave out spin–orbit coupling.", "The shortest contact between the crystal's layers is Se–Se.", "The layer was relaxed with about 14 Å of vacuum between its images, keeping its symmetry, and wasn't tested for distortions or unstable vibrations. Its cell is converged to about 0.3% by its stress, with any steps made between relaxations in fixed cells.", "The space group and the ground state are the bulk crystal's, as are the sizes of the errors in the later notes, though their warnings about the method hold for the layer too."], "caution": "Some of these results are doubtful; see the notes after them.", "structure": {"free_layer": {"layer_group_in_its_standard_setting": "p3m1", "cell": {"a": 4.139, "b": 4.139, "gamma": 120.0}, "columns": ["element", "x", "y", "height_Å"], "atoms": [["Y", 0.0, 0.0, -2.023], ["In", 0.3333, 0.6667, 2.209], ["Se", 0.6667, 0.3333, -3.379], ["Se", 0.3333, 0.6667, -0.286], ["Se", 0.6667, 0.3333, 3.379]], "relaxed_in": "r²SCAN+rVV10"}, "bulk_crystal": {"cell": {"a": 4.149, "c": 29.091}, "sites": [["Y", "3a", 0, 0, 0], ["In", "3a", 0, 0, 0.4783], ["Se", "3a", 0, 0, 0.3912], ["Se", "3a", 0, 0, 0.6185], ["Se", "3a", 0, 0, 0.8498]], "relaxed_in": "r²SCAN+rVV10", "starting_structure": "a calculated one from the Alexandria database"}}, "values": {"exfoliation_energy_meV_per_Å2": 23.2, "exfoliation_energy_meV_per_atom": 69, "exfoliation_energy_from_a_better_stacking_meV_per_Å2": 24.2, "layer_band_gap_eV": 0.76, "layer_gap_is_direct": true, "layer_valence_top_at": "Γ", "layer_conduction_bottom_at": "Γ", "layer_ionisation_energy_eV": [7.11, 5.11], "layer_electron_affinity_eV": [6.35, 4.35], "layer_step_in_vacuum_level_eV": 2.0, "layer_magnetic_order": "none", "layer_thickness_between_outermost_nuclei_Å": 6.76, "layer_strain_when_freed_percent": -0.2, "layer_spacing_in_the_crystal_Å": 9.7, "shortest_contact_between_layers_Å": 3.81}, "ground_state": {"method": "r²SCAN+rVV10", "program": "dft", "energy_above_hull_meV_per_atom": 29, "magnetic_order": "none"}, "notes_on_the_results": {"notes": ["By an estimate from runs of rigid layers, the crystal would gain 1.0 meV/Å² by sliding its layers to another stacking.", "Where the edges lie is less sure than the gap, since other valleys may come close.", "The layer's gap in HSE06 isn't given, since that is set up only for a layer with a gap of its own whose two faces' vacuum levels differ by under 0.5 eV.", "The remaining notes are on the crystal's structure and ground state.", "At its size, the gap in r²SCAN+rVV10 is typically 20 to 40% too narrow, by our tests, and can be under half the real one."]}, "run_times": {"this_property": ["r²SCAN+rVV10 single point, 6 runs (5 atoms): from 4 s to 9 s (both of those: 108 k-points) on 4 vCPUs (AMD EPYC), summing to 39 s.", "r²SCAN+rVV10 relaxation in a fixed cell, 3 runs (5 atoms, 36 k-points, cell with vacuum, 5 steps): 7 to 8 s each on 4 vCPUs (AMD EPYC), summing to 22 s.", "r²SCAN+rVV10 single point with band energies, 2 runs (5 atoms, 64 k-points, cell with vacuum): 7 s (bands at 8 k-points) and 16 s (bands at 71 k-points) on 4 vCPUs (AMD EPYC).", "Together these used 5.6 vCPU-minutes."]}}